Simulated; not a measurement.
{"formula": "Cs2MnAlS4", "space_group": "Fddd", "property": "effective masses", "method": {"name": "r²SCAN+rVV10 without spin–orbit coupling or phonons, as the bare bands' conductivity masses, averaged over each edge's carriers at 300 K", "program": "The DFT code and BoltzTraP2 26.3.1"}, "notes": ["A carrier's mass is the harmonic mean over directions.", "The distance to the next band is the least at one k-point, among the states within 0.1 eV of the edge.", "The masses are averaged over magnetic domains.", "The moments are held in their order, which a real crystal may have lost at 300 K. Another order, even of nearly the same energy, can halve or double a heavy mass.", "Values are capped at 50 mₑ. A heavier mass is only rough, and the interpolation's noise can make it far too light.", "The remaining notes are on the crystal's structure and ground state.", "Without a U, the gap in r²SCAN+rVV10 of a compound with moments on an open d shell can be several times too narrow.", "r²SCAN+rVV10 can choose the wrong magnetic order, or give one to a crystal that really has none."], "caution": "Some of these results are doubtful; see the notes after them.", "values": {"electron_mass_mₑ": 4.2, "electron_masses_by_direction_mₑ": {"along b": 2.3, "along a": 3.6, "along c": "over 50"}, "electron_density_of_states_mass_mₑ": 5.9, "effective_density_of_conduction_states_at_300_K_per_cm3": 3.6e+20, "distance_to_the_next_conduction_band_of_its_spin_eV": 0.0, "hole_mass_mₑ": 8.1, "hole_masses_by_direction_mₑ": {"along c": 3.4, "along b": 24, "along a": 29}, "hole_density_of_states_mass_mₑ": 8.7, "effective_density_of_valence_states_at_300_K_per_cm3": 6.5e+20, "distance_to_the_next_valence_band_of_its_spin_eV": 0.01}, "structure": {"origin_choice": 2, "cell": {"a": 5.915, "b": 12.8, "c": 25.165}, "sites": [["Cs", "16g", 0.125, 0.125, 0.4482], ["Mn", "8a", 0.125, 0.125, 0.125], ["Al", "8b", 0.125, 0.125, 0.625], ["S", "32h", 0.1195, 0.2899, 0.9279]], "relaxed_in": "r²SCAN+rVV10", "starting_structure": "a calculated one from the Alexandria database"}, "ground_state": {"method": "r²SCAN+rVV10", "program": "dft", "energy_above_hull_meV_per_atom": 58, "magnetic_order": "antiferromagnetic"}, "notes_on_the_results": {"notes": ["Electrons: 2.26 mₑ along b, 3.63 along a and 380 along c, with a harmonic mean of 4.17. Their density-of-states mass, with all bands and valleys, is 5.91 mₑ. Two bands of one spin meet at the edge, to within 5 meV.", "The gap of these bands, 0.47 eV, is well under HSE06's, 1.29, but HSE06 can overstate the gaps of such compounds, so either may be the nearer.", "The real crystal may be a metal, without these band edges.", "The magnetic cell is twice as large as the crystal's primitive cell. That folds the bands, so the next band can be the same one, brought from another wavevector."], "on_the_method": {"known_error": "We have no test on magnets or on bands as narrow as its electrons' and holes', whose masses depend strongly on the functional, and whose real carriers often hop as small polarons."}}, "run_times": {"this_property": ["r²SCAN+rVV10 single point with band energies, 6 runs (32 atoms, 60 k-points, spin-polarised): from 75 s (bands at 1 k-point) to 7.0 min (bands at 288 k-points) on 16 vCPUs (Intel Xeon), summing to 22 min.", "BoltzTraP2, band interpolation and Boltzmann transport (32 atoms, 10 bands, 412 irreducible k-points): 6 s on 4 vCPUs (AMD EPYC).", "Together these used 6.0 vCPU-hours."]}}